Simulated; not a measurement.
{"step": "Co(CH2CHCH2)* → Co* + CH2CHCH2*", "face": "Co(0001)", "about": "Part of a network of reactions for the thermal atomic layer deposition of Co on itself. The slab was cut from the crystal at rev-vdW-DF2's lattice (a = 2.478, c = 4.003 Å), and is 6.0 Å thick, with its lowest 50% of atoms held. It's a magnet in rev-vdW-DF2, with up to 1.7 μB on an atom, and the learned potentials that proposed its structures take no spin. In rev-vdW-DF2's tests of this slab with Cl, CO and an adatom, a finer k-mesh than the energies' moved an energy of adsorption by up to 0.02 eV (1.2%), a wider cell (where the site was the same) by 0.01 eV (0.7%), and more held layers by 0.02 eV (0.9%), where the percentages are of those energies' mean size. r²SCAN+rVV10 makes the clean slab a stronger magnet than rev-vdW-DF2 does (1.80 μB an atom against 1.67), and can stand apart on it: counted from CH₄ and H₂, it puts a C atom 0.67 eV higher, against at most 0.13 on the pure metals without spin.", "method": "Plane-wave PAW DFT in our DFT code. rev-vdW-DF2 made the structures and vibrations, from starts that learned potentials proposed, and r²SCAN+rVV10, optB88-vdW and RPBE are single points on those structures. optB88-vdW is close kin to rev-vdW-DF2, so their agreement shows little, and RPBE has no dispersion, so it binds large fragments too weakly. A star marks what is adsorbed. Each fragment is alone in its cell on a clean face, where a film that grows is crowded and rough. Energies are electronic, with no zero-point energy unless they say so. The slab is Co64, with its lowest 32 atoms held, in a cell of 0.85 nm² by 22.5 Å, with a dipole correction. Its k-mesh is 2×2 shifted for structures and 3×3 shifted for energies, which are extrapolated from a Gaussian smearing of 0.2 eV. Each energy had a search for lower electronic states. rev-vdW-DF2's also tested for a magnet, and the other methods have spin only where it found one. Wavenumbers are with the slab held still, so by the reduced mass the stretch of a bond to one of its atoms is too low, by up to about half where that atom is much the lighter. Reactants and products are each at their lowest found, and apart, from runs that aren't among those timed here. Atoms count as bonded within 1.22 times the sum of their covalent radii plus 0.1 Å, and hollows of different stacking aren't told apart.", "search": "The learned potential PET-MAD began 32 scans, and refined the lowest, which it also tried at 24 other places. Another learned potential climbed from 32 copies of the lowest tops. DFT tried 3 of the lowest paths, and a lower one may exist. Moves between sites and conformers are taken to be faster than the step. One calculator jumped between all these structures, which is the likely cause of any warning on its trajectory's energy.", "known_errors": ["Against 15 barriers of small molecules on Ru, Rh, Ir and NiAl, derived from measurements (three are those of functionals that match molecular beams, one of them RPBE), the mean absolute error was 0.41 eV (46% of the mean size) in rev-vdW-DF2, 0.50 (55%) in r²SCAN+rVV10, 0.35 (39%) in optB88-vdW and 0.16 (18%) in RPBE. On average rev-vdW-DF2 put the 7 from the gas 0.56 eV (77%) too low, the 5 splittings on the surface 0.29 eV (31%) too low and the 3 recombinations 0.28 eV (22%) too high. In rev-vdW-DF2, 29 differences between them of over 0.2 eV (0.87 on average) were 58% off, and 86% had the right sign. So rev-vdW-DF2 missed our pass mark (0.2 eV and 25%, with differences under 50% off and 85% right in sign). RPBE met it. Trends between faces are barely tested. No measured case had a halogen, a precursor or a large ligand, or was on Mo or a silicide.", "In all 26 whole reactions that were checked against tabulated enthalpies (of metal halides, carbonyls and RuO₄), all four methods put the way from the gaseous precursor to the film too far uphill, by a mean 1.6 to 1.9 eV a molecule (47% to 57% of the mean size). Their spread doesn't show this error, and how it's shared among the steps is unknown.", "A random 162 steps were searched again on PET-MAD alone, about three times as hard and from another seed. In rev-vdW-DF2 its top was over 0.1 eV lower (about 14% of a typical barrier) in 24, and that much higher in 11. Only 10 of the lower ones were converged saddles that lead to the products, and those were at most 0.5 eV lower.", "As a test of the program alone, VASP made r²SCAN+rVV10 single points on the same structures for 1099 steps of smaller fragments without spin. Its barriers differed from our DFT code's by a mean 0.004 eV (0.6% of their mean size), and by at most 0.03."], "outcome": "On the lowest proposed path DFT found no saddle, and its start relaxed straight to the products. The top is no stationary point: DFT relaxed it with its reacting coordinates held where PET-MAD's path was highest, and with springs on any other bond within the adsorbate that was about to part.", "top_above_the_reactants_eV": {"r²SCAN+rVV10": 0.33, "optB88-vdW": 0.33, "RPBE": 0.55}, "reaction_energy_eV": {"rev-vdW-DF2": -0.21, "r²SCAN+rVV10": -0.4, "optB88-vdW": -0.12, "RPBE": -0.05, "range": "0.35 eV, 179% of their mean size (0.28 eV without RPBE)", "signs": "agree"}, "rates": {"about": "By transition-state theory, at kT/h over the highest in free energy of the top and the two sides, with no tunnelling, diffusion or count of equivalent paths. Where two fragments meet, a constant is per site, and is to be multiplied by both coverages. The adsorbate's atoms vibrate harmonically on a rigid slab, with imaginary modes and those under 50 cm⁻¹ raised to that, which understates the entropy of what is loosely bound.", "°C": [200, 300, 400], "forward": {"rev-vdW-DF2_zero_point_change_to_the_top_eV": -0.04, "rev-vdW-DF2_prefactor_over_the_top_at_300_°C_per_s": "1.2e+12", "log10_rate_constant_per_s": {"rev-vdW-DF2": [10.1, 10.5, 10.7], "r²SCAN+rVV10": [9.0, 9.5, 9.9], "optB88-vdW": [9.0, 9.5, 9.9], "RPBE": [6.6, 7.6, 8.2], "range": [3.5, 2.9, 2.5], "range_without_RPBE": [1.1, 1.0, 0.8]}}, "backward": {"rev-vdW-DF2_zero_point_change_to_the_top_eV": -0.03, "rev-vdW-DF2_prefactor_over_the_top_at_300_°C_per_s": "2.3e+12", "log10_rate_constant_per_s": {"rev-vdW-DF2": [8.1, 8.8, 9.4], "r²SCAN+rVV10": [4.8, 6.1, 7.1], "optB88-vdW": [7.8, 8.6, 9.2], "RPBE": [6.3, 7.3, 8.1], "range": [3.3, 2.7, 2.3], "range_without_RPBE": [3.3, 2.7, 2.3]}}}, "in_rev-vdW-DF2": {"apart": {"Co(CH2CHCH2)*": "Co to 3 Co; C to 1 Co; C to 3 Co", "Co*": "Co to 3 Co", "CH2CHCH2*": "C to 3 Co (×2); C to 1 Co"}, "along_the_path": {"top": {"eV_against_the_top_on_the_structures_mesh": 0.0, "parting_Co1–C5_Å": 2.57, "bonded": "Co to 3 Co; C to 3 Co (×2); C to 1 Co"}, "after": {"eV_against_the_top_on_the_structures_mesh": -0.14, "parting_Co1–C5_Å": 3.25, "bonded": "Co to 3 Co; C to 3 Co (×2); C to 1 Co"}}, "at_the_top": {"bonds_to_the_slab_Å": {"Co1–Co(s)": [2.2, 2.2, 2.38], "C2–Co(s)": [2.16, 2.22, 2.23], "C5–Co(s)": [1.93], "C7–Co(s)": [2.17, 2.22, 2.23]}, "own_bonds_Å": {"C2–H3": 1.11, "C2–H4": 1.13, "C2–C5": 1.47, "C5–H6": 1.11, "C5–C7": 1.47, "C7–H8": 1.13, "C7–H9": 1.11}, "bader_charge_e": -0.53, "bader_charges_e": {"Co1": 0.1, "C2": -0.29, "H3": 0.04, "H4": 0.01, "C5": -0.15, "H6": -0.01, "C7": -0.29, "H8": 0.01, "H9": 0.04}, "work_function_eV": {"clean": 5.21, "with_it": 4.11}, "d_band_centre_of_the_bonded_atoms_when_clean_eV": -1.39, "moment_of_the_cell_μB": {"clean": 106.89, "with_it": 107.35}, "largest_move_of_a_slab_atom_Å": 0.16, "wavenumbers_cm-1": "16 139 141 146 237 237 301 309 466 523 646 681 788 923 926 975 1039 1042 1134 1235 1307 1324 2595 2602 2840 2893 2896", "structure_Å": "Co1 0.00 0.00 1.63; C2 2.17 2.69 1.73; H3 1.34 3.27 2.18; H4 3.15 3.23 1.94; C5 2.19 1.27 2.07; H6 1.51 0.87 2.86; C7 3.42 0.54 1.73; H8 4.37 1.13 1.95; H9 3.51 -0.47 2.18; Co(s) 1.00 -0.98 -0.07; Co(s) -0.35 1.36 -0.06; Co(s) -1.55 -0.89 0.07; Co(s) 2.12 1.23 0.14; Co(s) 0.94 3.43 0.03; Co(s) 3.40 3.44 0.03; Co(s) 3.44 -0.90 0.03; Co(s) 4.67 1.23 0.04"}}, "notes": ["Another path has a saddle in rev-vdW-DF2, at +0.23 eV from this top."], "run_times": ["a search for a fragment's poses with the learned potential PET-MAD (73 atoms): 701 s on 16 vCPUs (Intel Xeon).", "a search for a step's saddles with the learned potential PET-MAD (73 atoms): 331 s on 16 vCPUs (AMD EPYC).", "rev-vdW-DF2 search for a saddle and its ends in our DFT code, with the learned potential PET-MAD choosing the steps, 2 runs (73 atoms): 1,585 to 1,726 s each on 16 vCPUs (AMD EPYC, Intel Xeon).", "rev-vdW-DF2 relaxation of a slab in our DFT code (64 atoms): 82 s on 16 vCPUs (Intel Xeon).", "rev-vdW-DF2 single point on a slab in our DFT code, with a search for lower electronic states, 3 runs (64 to 73 atoms): 138 to 298 s each on 16 vCPUs (Intel Xeon).", "r²SCAN+rVV10 single point on a slab in our DFT code, with a search for lower electronic states, 2 runs (64 to 73 atoms): 241 to 652 s each on 16 vCPUs (AMD EPYC, Intel Xeon).", "optB88-vdW single point on a slab in our DFT code, with a search for lower electronic states, 2 runs (64 to 73 atoms): 276 to 277 s each on 16 vCPUs (AMD EPYC, Intel Xeon).", "RPBE single point on a slab in our DFT code, with a search for lower electronic states, 2 runs (64 to 73 atoms): 118 to 124 s each on 16 vCPUs (AMD EPYC).", "searches for saddles and their ends with a learned potential, and not DFT (73 atoms): 16 s on one shared H100.", "rev-vdW-DF2 force constants of an adsorbate by finite differences in our DFT code, 2 runs (73 atoms): 756 to 1,517 s each on 16 vCPUs (AMD EPYC, Intel Xeon)."]}